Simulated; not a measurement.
{"formula": "YMnO3", "space_group": "P2_1/c", "property": "effective masses", "method": {"name": "r²SCAN+U without spin–orbit coupling or phonons, as the bare bands' conductivity masses, averaged over each edge's carriers at 300 K", "program": "The DFT code and BoltzTraP2 26.3.1", "known_error": "We have no test on magnets, whose masses depend strongly on the functional and the U."}, "notes": ["A carrier's mass is the harmonic mean over directions.", "The distance to the next band is the least at one k-point, among the states within 0.1 eV of the edge.", "The moments are held in their order, which a real crystal may have lost at 300 K. Another order, even of nearly the same energy, can halve or double a heavy mass.", "These masses can depend strongly on the U, and with the same U two codes differed by a quarter in one of our tests. Real carriers in such a crystal may hop as small polarons, which are left out.", "The remaining notes are on the crystal's structure and ground state.", "In our tests on oxides, the gap in r²SCAN with a U missed measured ones by 0.5 eV on average, and was about as often too wide as too narrow.", "r²SCAN+U can choose the wrong magnetic order, or give one to a crystal that really has none."], "caution": "Some of these results are doubtful; see the notes after them.", "values": {"electron_mass_mₑ": 2.2, "electron_masses_by_direction_mₑ": {"at 4° from c": 1.1, "at 4° from the normal to the bc plane": 3.7, "along b": 5.2}, "electron_density_of_states_mass_mₑ": 2.4, "effective_density_of_conduction_states_at_300_K_per_cm3": 9.3e+19, "distance_to_the_next_conduction_band_of_its_spin_eV": 0.06, "hole_mass_mₑ": 2.8, "hole_masses_by_direction_mₑ": {"along c": 1.5, "along b": 3.6, "normal to the bc plane": 7.8}, "hole_density_of_states_mass_mₑ": 2.8, "effective_density_of_valence_states_at_300_K_per_cm3": 1.2e+20, "distance_to_the_next_valence_band_of_its_spin_eV": 0.01}, "structure": {"cell": {"a": 5.607, "b": 6.613, "c": 6.83, "beta": 91.38}, "sites": [["Y", "4e", 0.153, 0.1563, 0.331], ["Mn", "4e", 0.388, 0.6989, 0.4319], ["O", "4e", 0.0846, 0.6698, 0.879], ["O", "4e", 0.2923, 0.0984, 0.0247], ["O", "4e", 0.4327, 0.6353, 0.1616]], "relaxed_in": "r²SCAN+U (U = 1.7 eV on Mn)", "starting_structure": "a calculated one from the Alexandria database"}, "ground_state": {"method": "r²SCAN+U", "program": "dft", "energy_above_hull_meV_per_atom": 88, "magnetic_order": "antiferromagnetic"}, "notes_on_the_results": {"notes": ["The gap of these bands, 1.79 eV, is well under HSE06's, 3.14, but HSE06 can overstate the gaps of such compounds, so either may be the nearer.", "The magnetic cell is twice as large as the crystal's primitive cell. That folds the bands, so the next band can be the same one, brought from another wavevector.", "The remaining notes are on the crystal's structure and ground state.", "The crystal lies 88 meV per atom above another structure of this formula, a measured one (COD 2011820) in space group P6_3cm."]}, "run_times": {"this_property": ["r²SCAN+U single point with band energies, 7 runs (40 atoms, 72 k-points, spin-polarised): from 62 s (bands at 35 k-points) to 4.7 min (bands at 160 k-points) on 16 vCPUs, summing to 19 min.", "BoltzTraP2, band interpolation and Boltzmann transport (40 atoms, 12 bands, 384 irreducible k-points): 5 s on 4 vCPUs (Intel Xeon).", "Together these used 5.2 vCPU-hours."]}}